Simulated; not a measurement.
{"title": "First ligand exchange, on α-cristobalite SiO₂(101) with 4.9 single silanols per nm²: SiH₃Cl binds at O–H and loses Cl as HCl", "sort": "first ligand exchange", "process": "Steps of this sort occur in a precursor's half-cycle of atomic layer deposition. These molecules and this surface are one of many combinations that were calculated for comparison, and need not be a working process.", "equation": "O–H* + SiH₃Cl → O–SiH₃* + HCl", "notation": "A star marks what is bound to the surface.", "surface": "α-cristobalite SiO₂(101) with 4.9 single silanols per nm²", "molecules": ["SiH₃Cl, chlorosilane", "HCl, hydrogen chloride"], "series": [{"series": "on several surfaces: SiH₃Cl binds at X–H and loses Cl as HCl", "what_changes": "the surface", "here": "α-cristobalite SiO₂(101) with 4.9 single silanols per nm²"}, {"series": "on α-cristobalite SiO₂(101) with 4.9 single silanols per nm²: SiH₃L binds at O–H and loses L as HL", "what_changes": "the ligand L", "here": "Cl"}, {"series": "on α-cristobalite SiO₂(101) with 4.9 single silanols per nm²: a precursor of Si binds at O–H and loses Cl as HCl", "what_changes": "the rest of the precursor", "here": "SiH₃Cl"}, {"series": "on α-cristobalite SiO₂(101) with 4.9 single silanols per nm²: SiH₃Cl binds at O–H and loses L as HL", "what_changes": "which ligand L reacts", "here": "Cl"}], "method": {"slab": "The slab was cut from the bulk crystal, with two sheets of tetrahedra. Its lowest layers are held at the bulk's places, and their cut bonds are capped with H. Its top was annealed with the learned potential PET-MAD-S 1.6, and r²SCAN+rVV10 then chose among several forms. The cell has r²SCAN+rVV10's own lattice constants. For this record DFT relaxed all but the 40 held atoms of the slab's 112 (Si₃₂H₁₆O₆₄), in a periodic cell of 12.86 by 12.86 Å at 99° (1.63 nm²) that is 25 Å high. Any DFT that went into making the slab beforehand, as for its lattice constants, was done in our DFT code, another plane-wave PAW code.", "dft": "Plane-wave PAW DFT in VASP 6.6.1, with a cutoff of 500 eV, the Γ point alone, Gaussian smearing of 0.01 eV and a dipole correction. Each gas is one molecule in a box, at the same cutoff. The PAW datasets are VASP's Cl_h, H_GW, O_GW_new and Si, whose projectors are applied in real space on slabs. Structures were converged on r²SCAN+rVV10's own forces, to 0.03 eV/Å unless a doubt says otherwise, by our optimiser, in which a learned potential only chooses the next point. Each energy is then a single point from a fresh start, with its total moment held at a whole number. Where a closed shell on a slab had orbitals that polarise easily, or a narrow gap, a start with opposed moments was tried too, and a triplet if that won, if the gap was narrow or, in r²SCAN+rVV10, if one atom had filled and empty levels close together. A molecule with a small gap was tried at other total moments. Other methods began from r²SCAN+rVV10's moments, and on a slab kept an open shell's total. The lowest state is given, and that search can miss a lower one. The values in HSE06-D3(BJ), rev-vdW-DF2 and RPBE are such single points on r²SCAN+rVV10's structures, and not those methods' own minima or saddles. RPBE has no dispersion term, so can put a state that dispersion binds, as it does a large adsorbed molecule, far too high. Short launches in RPBE start each run, seed its spins, and print the charges of r²SCAN+rVV10's orbitals, which they then hold still. Their energies and forces, of which VASP can warn, aren't used.", "search": "Paths were searched with the potential PET-MAD (PET-MAD-S 1.6, learned from r²SCAN without spin), with D3(BJ) added. From 4 choices of reacting atoms it relaxed 273 poses with the bonds half made, tried to climb from 38 of them to saddles, and drove the bonds from 20 other starts, and found 24 paths, repeats included. The choices were of these sorts: at an OH bonded to one Si, with that group's own hydrogen; at an OH bonded to one Si, whose proton is passed on by an OH bonded to one Si. A second learned potential made 187 further searches for saddles and relaxed 200 poses of the adsorbed gas. The path that is given began as the second potential's proposal. 9 of the lowest paths were then tried in DFT. The record gives one that runs downhill from the gas if there is one, and otherwise the lowest, preferring those without side reactions. Each saddle has a negative curvature in DFT, and was followed down on both sides. A lower path, or another reaction altogether, may exist. Any barrier between the gas and the path's start wasn't searched for in DFT.", "clusters": "A value “on a cluster” is the slab's in HSE06-D3(BJ), plus the named method's less HSE06-D3(BJ)'s on H7ClOSi2, which is cut from each structure around the reacting atoms, with H on its 3 cut bonds. A gas is its own cluster. Those runs are PySCF's, all-electron and scalar-relativistic (X2C), with density fitting and no counterpoise correction. The functionals are in x2c-TZVPPall with added diffuse functions, and the VV10 and rVV10 terms are evaluated on densities that were converged without them. CCSD(T) is on restricted Hartree–Fock orbitals in x2c-TZVPPall, with a frozen core, and without the empty natural orbitals that MP2 and HSE06 hardly fill. MP2 adds those orbitals and the step to x2c-QZVPPall with diffuse functions, without extrapolating. Whatever the cluster leaves out, such as most of a molecule's binding by dispersion, stays the hybrid's. As a test of the cut, the change from r²SCAN+rVV10 to HSE06-D3(BJ) in the barrier differs by 0.01 eV between cluster and slab, or 1% of that value. In six other cases, ωB97M-V's values on a cluster lay a mean 0.07 eV (6%) from its values on the whole slab in our DFT code, mostly binding more, and 0.19 eV (25%) for one adsorption.", "zero_point_terms": "They are harmonic, from the vibrations of 8 atoms at and around the reacting bonds, with all the others held. Each is for r²SCAN+rVV10's own states, and needn't suit a method whose value is between others. DFT's are from central differences of 0.03 Å, which soften the turning of an X–H, so that a free H₂'s or HF's reads up to about 200i cm⁻¹. "}, "known_errors": ["This sort of step missed our check against measurements. Against 4 measured apparent activation energies, of silanes with silica's OH and of water with Al–CH₃, with zero-point terms added, r²SCAN+rVV10 was off by 0.27 eV on average (31% of their mean size), and too low in 2. On the same structures the error was 0.26 eV (30%) in HSE06-D3(BJ), 0.28 eV (33%) in rev-vdW-DF2, 0.48 eV (56%) in RPBE. Of 5 differences over 0.3 eV between those cases, r²SCAN+rVV10 had the right sign in 3, and was off by 0.45 eV (55%) on average. One reference was measured in supercritical CO₂, and one is our slope through two measured rates. No barrier of a metal precursor, or on a nitride, was checked. As a rough test of energies, one molecule's ligand exchanges in r²SCAN+rVV10 released this share of a whole cycle's measured heat, which includes the film's condensation: 72% for Al₂O₃. These checks, and any counts of repeated searches, are from calculations in our DFT code, another code. On our DFT code's structures for 81 cases, VASP's barriers and energies differed from that code's by a mean 0.016 eV in r²SCAN+rVV10 (1.4% of their mean size), by 0.009 eV or less in HSE06-D3(BJ) and RPBE (under 1%), and by 0.031 eV in rev-vdW-DF2 (3%). In the 38 quickest of 64 cases that were repeated whole, r²SCAN+rVV10's values differed by a median 0.013 eV (1%). But three of those searches ended with another path or site, and had values up to fourfold, or 1.5 eV, apart.", "In 97 random steps of this kind, searched with one potential, a second search with twice the tries found a path more than 0.1 eV lower, or one with no barrier, in 16, where barriers averaged 0.9 eV. Three slower ones hadn't ended, and neither search can find a mechanism that wasn't among its routes.", "In our DFT code, a finer k-mesh moved barriers and reaction energies by under 0.01 eV on average (under 1%), and by 0.17 eV at most.", "Energies are electronic ones, extrapolated to no smearing, with no zero-point, thermal or entropy terms and no spin–orbit coupling. They hold for this slab and coverage, and the slab's size wasn't varied for this case."], "reacting_bonds": {"site_and_mechanism": "at an OH bonded to one Si, with that group's own hydrogen", "bonds_to_form": ["H109–Cl117", "Si113–O105"], "bonds_to_break": ["O105–H109", "Si113–Cl117"]}, "outcome": "One saddle was found on the path.", "values": [{"quantity": "barrier", "definition": "The energy of the saddle less that of the adsorbed complex. The path itself starts 0.12 eV above the latter, and no barrier between those two was calculated.", "eV": {"r²SCAN+rVV10": 0.77, "CCSD(T) on a cluster": 0.87, "HSE06-D3(BJ)": 0.82, "rev-vdW-DF2": 0.79, "RPBE": 0.99, "ωB97M-V on a cluster": 0.8}, "agreement": "The slab's 3 methods with dispersion span 0.05 eV, or 6% of r²SCAN+rVV10's value.", "zero_point_term_to_add_eV": {"r²SCAN+rVV10": 0.03}}, {"quantity": "saddle's energy from the gas", "definition": "The energy of the saddle less that of the reactants apart. It's negative where the saddle lies below the gas's level.", "eV": {"r²SCAN+rVV10": 0.39, "CCSD(T) on a cluster": 0.46, "HSE06-D3(BJ)": 0.37, "rev-vdW-DF2": 0.43, "RPBE": 1.06, "ωB97M-V on a cluster": 0.38}, "agreement": "The slab's 3 methods with dispersion agree on the sign, and span 0.06 eV, or 15% of r²SCAN+rVV10's value. RPBE, without dispersion, has the same sign as r²SCAN+rVV10.", "zero_point_term_to_add_eV": {"r²SCAN+rVV10": 0.06}}, {"quantity": "reverse barrier", "definition": "The energy of the saddle less that of the path's end.", "eV": {"r²SCAN+rVV10": 0.73, "CCSD(T) on a cluster": 0.9, "HSE06-D3(BJ)": 0.75, "rev-vdW-DF2": 0.73, "RPBE": 0.85, "ωB97M-V on a cluster": 0.78}, "agreement": "The slab's 3 methods with dispersion span 0.02 eV, or 3% of r²SCAN+rVV10's value.", "zero_point_term_to_add_eV": {"r²SCAN+rVV10": 0.09}}, {"quantity": "largest rise", "definition": "Each method's own largest rise from one state to a later one, between the reactants and the products, among the states that it calculated. In r²SCAN+rVV10 it's from the adsorbed complex to the saddle.", "eV": {"r²SCAN+rVV10": 0.77, "CCSD(T) on a cluster": 0.87, "HSE06-D3(BJ)": 0.82, "rev-vdW-DF2": 0.79, "RPBE": 1.06, "ωB97M-V on a cluster": 0.8}, "agreement": "The slab's 3 methods with dispersion span 0.05 eV, or 6% of r²SCAN+rVV10's value.", "zero_point_term_to_add_eV": {"r²SCAN+rVV10": 0.03}}, {"quantity": "adsorption energy", "definition": "The energy of the adsorbed complex less that of the reactants apart. It's negative where the gas binds, before it reacts. Places near the reacting sites were searched, and DFT also began from the lowest pose of a separate search over the whole face.", "eV": {"r²SCAN+rVV10": -0.38, "CCSD(T) on a cluster": -0.41, "HSE06-D3(BJ)": -0.45, "rev-vdW-DF2": -0.36, "RPBE": 0.07, "ωB97M-V on a cluster": -0.42}, "agreement": "The slab's 3 methods with dispersion agree on the sign, and span 0.09 eV, or 24% of r²SCAN+rVV10's value. RPBE, without dispersion, has the opposite sign to r²SCAN+rVV10.", "zero_point_term_to_add_eV": {"r²SCAN+rVV10": 0.03}}, {"quantity": "reaction energy", "definition": "The energy of the products apart less that of the reactants apart. It's negative where the step releases energy. The surface after was relaxed from this path's end, and may not be in its lowest form.", "eV": {"r²SCAN+rVV10": -0.02, "CCSD(T) on a cluster": -0.18, "HSE06-D3(BJ)": -0.08, "rev-vdW-DF2": 0.0, "RPBE": 0.08, "ωB97M-V on a cluster": -0.13}, "agreement": "The slab's 3 methods with dispersion span 0.08 eV.", "zero_point_term_to_add_eV": {"r²SCAN+rVV10": -0.1}}, {"quantity": "reaction energy to the lowest product found", "definition": "The same equation's energy, to the lowest product of a separate search over sites and conformers, which a learned potential proposed and DFT relaxed. No path to that product was calculated. This case's series take this value. Its route or site, before it relaxed: at an OH bonded to one Si, with that group's own hydrogen. In it O98 is bonded to Si74 and Si113; Si113 is bonded to H115, H114, H116 and O98.", "eV": {"r²SCAN+rVV10": -0.14, "HSE06-D3(BJ)": -0.18, "rev-vdW-DF2": -0.12, "RPBE": 0.09}, "agreement": "The slab's 3 methods with dispersion agree on the sign, and span 0.06 eV, or 43% of r²SCAN+rVV10's value. RPBE, without dispersion, has the opposite sign to r²SCAN+rVV10."}, {"quantity": "reaction energy before anything leaves", "definition": "The energy of the path's end less that of the reactants apart.", "eV": {"r²SCAN+rVV10": -0.34, "CCSD(T) on a cluster": -0.44, "HSE06-D3(BJ)": -0.38, "rev-vdW-DF2": -0.3, "RPBE": 0.21, "ωB97M-V on a cluster": -0.4}, "agreement": "The slab's 3 methods with dispersion agree on the sign, and span 0.08 eV, or 24% of r²SCAN+rVV10's value. RPBE, without dispersion, has the opposite sign to r²SCAN+rVV10.", "zero_point_term_to_add_eV": {"r²SCAN+rVV10": -0.03}}, {"quantity": "desorption energy of what leaves", "definition": "The energy of the products apart less that of the path's end. It includes the surface's relaxation afterwards, and no barrier to it was searched for.", "eV": {"r²SCAN+rVV10": 0.32, "CCSD(T) on a cluster": 0.26, "HSE06-D3(BJ)": 0.31, "rev-vdW-DF2": 0.3, "RPBE": -0.13, "ωB97M-V on a cluster": 0.27}, "agreement": "The slab's 3 methods with dispersion agree on the sign, and span 0.02 eV, or 6% of r²SCAN+rVV10's value. RPBE, without dispersion, has the opposite sign to r²SCAN+rVV10.", "zero_point_term_to_add_eV": {"r²SCAN+rVV10": -0.07}}], "rate_constants": {"about": "log₁₀ of rates in s⁻¹ over one saddle at one site, by harmonic transition-state theory. Each takes its method's energies, and r²SCAN+rVV10's quantum vibrations of the atoms that the zero-point terms cover, with those under 50 cm⁻¹ raised to that. The spread is that of the methods with dispersion. It isn't the whole error, since tunnelling, other paths, anharmonic motion and the other atoms' entropy are left out. None is given where a barrier is too low for the theory, or from a molecule that the method binds by under 3kT. They haven't been checked against measurements, and aren't rates of growth or etching.", "tables": [{"of": "From the gas over the saddle. It's for a free site and an ideal gas at 1 Torr, and holds while adsorbed molecules mostly desorb again. None is given where they would mostly fill the site.", "rates": [{"celsius": 100, "log10_per_second": {"r²SCAN+rVV10": -5.2, "CCSD(T) on a cluster": -6.1, "HSE06-D3(BJ)": -4.9, "rev-vdW-DF2": -5.7, "RPBE": -14.2, "ωB97M-V on a cluster": -5.0}, "spread_in_decades": 1.2}, {"celsius": 200, "log10_per_second": {"r²SCAN+rVV10": -3.8, "CCSD(T) on a cluster": -4.5, "HSE06-D3(BJ)": -3.6, "rev-vdW-DF2": -4.3, "RPBE": -10.9, "ωB97M-V on a cluster": -3.7}, "spread_in_decades": 0.9}, {"celsius": 300, "log10_per_second": {"r²SCAN+rVV10": -2.9, "CCSD(T) on a cluster": -3.5, "HSE06-D3(BJ)": -2.8, "rev-vdW-DF2": -3.3, "RPBE": -8.8, "ωB97M-V on a cluster": -2.8}, "spread_in_decades": 0.7}, {"celsius": 400, "log10_per_second": {"r²SCAN+rVV10": -2.3, "CCSD(T) on a cluster": -2.8, "HSE06-D3(BJ)": -2.1, "rev-vdW-DF2": -2.6, "RPBE": -7.3, "ωB97M-V on a cluster": -2.2}, "spread_in_decades": 0.7}]}, {"of": "From the adsorbed complex over the saddle. The molecule can desorb instead, so this doesn't rank gases by how readily they react.", "rates": [{"celsius": 100, "log10_per_second": {"r²SCAN+rVV10": 1.1, "CCSD(T) on a cluster": -0.2, "HSE06-D3(BJ)": 0.5, "rev-vdW-DF2": 0.9, "RPBE": null, "ωB97M-V on a cluster": 0.7}, "spread_in_decades": 1.3}, {"celsius": 200, "log10_per_second": {"r²SCAN+rVV10": 3.3, "CCSD(T) on a cluster": 2.3, "HSE06-D3(BJ)": 2.8, "rev-vdW-DF2": 3.1, "RPBE": null, "ωB97M-V on a cluster": 3.0}, "spread_in_decades": 1.0}, {"celsius": 300, "log10_per_second": {"r²SCAN+rVV10": 4.8, "CCSD(T) on a cluster": 3.9, "HSE06-D3(BJ)": 4.3, "rev-vdW-DF2": 4.6, "RPBE": null, "ωB97M-V on a cluster": 4.5}, "spread_in_decades": 0.9}, {"celsius": 400, "log10_per_second": {"r²SCAN+rVV10": 5.8, "CCSD(T) on a cluster": 5.0, "HSE06-D3(BJ)": 5.4, "rev-vdW-DF2": 5.6, "RPBE": null, "ωB97M-V on a cluster": 5.6}, "spread_in_decades": 0.8}]}, {"of": "Backwards from the path's end over the saddle. The molecule can desorb instead, so this doesn't rank gases by how readily they react.", "rates": [{"celsius": 100, "log10_per_second": {"r²SCAN+rVV10": 0.8, "CCSD(T) on a cluster": -1.4, "HSE06-D3(BJ)": 0.5, "rev-vdW-DF2": 0.8, "RPBE": null, "ωB97M-V on a cluster": 0.2}, "spread_in_decades": 2.2}, {"celsius": 200, "log10_per_second": {"r²SCAN+rVV10": 3.1, "CCSD(T) on a cluster": 1.4, "HSE06-D3(BJ)": 2.9, "rev-vdW-DF2": 3.1, "RPBE": null, "ωB97M-V on a cluster": 2.6}, "spread_in_decades": 1.7}, {"celsius": 300, "log10_per_second": {"r²SCAN+rVV10": 4.6, "CCSD(T) on a cluster": 3.2, "HSE06-D3(BJ)": 4.5, "rev-vdW-DF2": 4.6, "RPBE": null, "ωB97M-V on a cluster": 4.2}, "spread_in_decades": 1.4}, {"celsius": 400, "log10_per_second": {"r²SCAN+rVV10": 5.7, "CCSD(T) on a cluster": 4.5, "HSE06-D3(BJ)": 5.5, "rev-vdW-DF2": 5.7, "RPBE": null, "ωB97M-V on a cluster": 5.3}, "spread_in_decades": 1.2}]}]}, "notes": ["HSE06-D3(BJ)'s exact exchange is on VASP's coarser grid (PRECFOCK = Fast). "], "states": {"about": "All of these are r²SCAN+rVV10's, unless a key names another method. An atom's number is its place in the cell, and a bonded neighbour is any atom within about 1.3 times the sum of the covalent radii, which at a saddle can be a mere contact. Energies count from the surface before the step, with any arriving gas far away. An imaginary wavenumber is from DFT's curvature along a direction that the optimiser's model gave, so its size is roughly a lower limit. Stiff vibrations are the harmonic ones above 1300 cm⁻¹, of the atoms around the reacting bonds alone. A slab's gap and edges are those of the whole thin slab at its k-points, surface states and underside included, so they aren't the material's own. Where a molecule has no bound empty level, its LUMO is a state of its box. The dipole is the whole cell's, and is positive where its positive end is on top. Bader's charges are from VASP's smooth valence density, in basins that critic2 found, and in tests lay up to 0.23 e from those of our DFT code (about 6% of Si's, and 10% of H's). ", "in_order": [{"state": "the surface before the step", "is": "a minimum", "lengths_Å": {"O105–H109": 0.96}, "stiff_vibrations_per_cm": [3772], "bonded_neighbours_Å": {"O105": "H109 0.96, Si81 1.63", "H109": "O105 0.96"}, "bader_charges_e": {"O105": -1.47, "H109": 0.68}, "gap_eV": {"r²SCAN+rVV10": 6.71, "HSE06-D3(BJ)": 7.75}, "band_edges_from_the_vacuum_eV": {"r²SCAN+rVV10": {"highest_filled": -8.31, "lowest_empty": -1.59}, "HSE06-D3(BJ)": {"highest_filled": -9.19, "lowest_empty": -1.44}}, "dipole_e_Å": -0.1}, {"state": "the arriving gas", "is": "a molecule of SiH₃Cl", "lengths_Å": {"Si113–Cl117": 2.05}, "stiff_vibrations_per_cm": [2242, 2255, 2255], "bonded_neighbours_Å": {"Si113": "H114 1.48, H116 1.48, H115 1.48, Cl117 2.05", "Cl117": "Si113 2.05"}, "bader_charges_e": {"Si113": 2.67, "Cl117": -0.77}, "homo_lumo_gap_eV": {"r²SCAN+rVV10": 7.32, "HSE06-D3(BJ)": 7.89}}, {"state": "the adsorbed complex", "is": "a minimum off the path, the lowest that was found with the gas whole, which may lie at another site", "energy_eV": -0.38, "lengths_Å": {"Si113–Cl117": 2.08, "Cl117–H109": 2.34, "Si113–O100": 3.01}, "stiff_vibrations_per_cm": [2255, 2275, 2297, 3687], "bonded_neighbours_Å": {"O100": "H104 0.97, Si76 1.64", "H109": "O105 0.97", "Si113": "H114 1.47, H115 1.47, H116 1.47, Cl117 2.08", "Cl117": "Si113 2.08"}, "bader_charges_e": {"O100": -1.49, "H109": 0.68, "Si113": 2.64, "Cl117": -0.76, "sum over the atoms from the gas": 0.02}, "gap_eV": {"r²SCAN+rVV10": 6.57, "HSE06-D3(BJ)": 7.39}, "dipole_e_Å": -0.04}, {"state": "the path's start", "is": "a minimum", "energy_eV": -0.26, "lengths_Å": {"H109–Cl117": 3.06, "Si113–O105": 3.03, "O105–H109": 0.97, "Si113–Cl117": 2.08}}, {"state": "the saddle", "is": "a saddle", "energy_eV": 0.39, "lengths_Å": {"H109–Cl117": 2.49, "Si113–O105": 1.95, "O105–H109": 0.98, "Si113–Cl117": 2.29}, "angles_deg": {"O105–H109–Cl117": 95, "Si113–Cl117–H109": 64, "H109–O105–Si113": 117, "Cl117–Si113–O105": 81}, "stiff_vibrations_per_cm": [2081, 2150, 2281, 3422], "bonded_neighbours_Å": {"O105": "H109 0.98, Si81 1.69, Si113 1.95", "H109": "O105 0.98", "Si113": "H116 1.47, H115 1.49, H114 1.50, O105 1.95, Cl117 2.29", "Cl117": "Si113 2.29"}, "bader_charges_e": {"O105": -1.55, "H109": 0.72, "Si113": 2.7, "Cl117": -0.75}, "gap_eV": {"r²SCAN+rVV10": 5.56, "HSE06-D3(BJ)": 6.35}, "dipole_e_Å": -0.35}, {"state": "the path's end", "is": "a minimum", "energy_eV": -0.34, "lengths_Å": {"H109–Cl117": 1.32, "Si113–O105": 1.67, "O105–H109": 1.76, "Si113–Cl117": 3.56}, "stiff_vibrations_per_cm": [2227, 2253, 2265, 2397], "bonded_neighbours_Å": {"O105": "Si81 1.64, Si113 1.67", "H109": "Cl117 1.32", "Si113": "H116 1.48, H114 1.48, H115 1.48, O105 1.67", "Cl117": "H109 1.32"}, "bader_charges_e": {"O105": -1.61, "H109": 0.41, "Si113": 2.75, "Cl117": -0.41}, "gap_eV": {"r²SCAN+rVV10": 6.48, "HSE06-D3(BJ)": 7.59}, "dipole_e_Å": 0.09}, {"state": "the surface after the step", "is": "a minimum", "lengths_Å": {"Si113–O105": 1.65}, "stiff_vibrations_per_cm": [2217, 2237, 2249], "bonded_neighbours_Å": {"O105": "Si81 1.62, Si113 1.65", "Si113": "H116 1.48, H114 1.48, H115 1.48, O105 1.65"}, "bader_charges_e": {"O105": -1.64, "Si113": 2.78}, "gap_eV": {"r²SCAN+rVV10": 6.48, "HSE06-D3(BJ)": 7.55}, "band_edges_from_the_vacuum_eV": {"r²SCAN+rVV10": {"highest_filled": -7.96, "lowest_empty": -1.48}, "HSE06-D3(BJ)": {"highest_filled": -8.88, "lowest_empty": -1.34}}, "dipole_e_Å": 0.08}, {"state": "the leaving gas", "is": "a molecule of HCl", "lengths_Å": {"H109–Cl117": 1.28}, "stiff_vibrations_per_cm": [2972], "bonded_neighbours_Å": {"H109": "Cl117 1.28", "Cl117": "H109 1.28"}, "bader_charges_e": {"H109": 0.29, "Cl117": -0.29}, "homo_lumo_gap_eV": {"r²SCAN+rVV10": 7.8, "HSE06-D3(BJ)": 8.31}}]}, "structures": {"about": "Positions in Å of the reacting groups and the atoms that hold them, with the vacuum along +z. The slab is periodic in its plane, so two bonded atoms may be printed a cell apart. The minima and saddles are r²SCAN+rVV10's.", "the path's start": "Si81 5.09 12.23 12.78; O105 4.92 11.50 14.22; H109 5.02 10.54 14.22; Si113 3.48 12.07 16.82; H114 3.02 12.96 15.74; H115 2.78 12.40 18.08; H116 4.94 12.09 17.01; Cl117 2.88 10.13 16.37", "the saddle": "Si81 5.09 12.21 12.71; O105 4.91 11.35 14.15; H109 4.93 10.37 14.06; Si113 4.10 12.08 15.76; H114 4.38 13.35 15.01; H115 2.81 12.49 16.38; H116 5.19 11.92 16.74; Cl117 3.28 9.94 15.88", "the path's end": "Si81 5.11 12.30 12.79; O105 4.88 11.81 14.34; H109 3.97 10.42 14.92; Si113 4.77 12.80 15.68; H114 5.34 14.12 15.36; H115 3.33 12.94 16.03; H116 5.49 12.14 16.79; Cl117 3.27 9.57 15.64"}, "run_times": ["search for the step's paths with the learned potential PET-MAD and D3(BJ) (117 atoms): 6,752 s on 16 vCPUs (AMD EPYC).", "first guesses at the step's saddles with the learned potential PET-MAD and D3(BJ) (117 atoms): 367 s on 16 vCPUs (Intel Xeon).", "searches for saddles and their ends with a learned potential, and not DFT, 3 runs (117 atoms): 71 to 290 s each on one shared H100.", "relaxations with a learned potential, and not DFT, 2 runs (115 to 117 atoms): 22 to 27 s each on one shared H100.", "checks of the proposed structures with the learned potential PET-MAD and D3(BJ), 2 runs (117 atoms): 28 to 260 s each on 8 vCPUs (AMD EPYC, Intel Xeon).", "search for the lowest product with the learned potential PET-MAD and D3(BJ) (117 atoms): 393 s on 16 vCPUs (Intel Xeon).", "single points of a molecule or a capped cluster in HSE06-D3(BJ), ωB97M-V, r²SCAN+rVV10, in a triple-zeta basis, in PySCF, 7 runs (2 to 11 atoms): 8 to 54 s each on 8 vCPUs (AMD EPYC, Intel Xeon).", "CCSD(T) of a molecule or a capped cluster in a triple-zeta basis, with MP2 in a quadruple-zeta one, in PySCF, 7 runs (2 to 11 atoms): 6 to 47 s each on 8 vCPUs (AMD EPYC, Intel Xeon)."]}